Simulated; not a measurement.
{"material": "amorphous Ge₅₀Se₅₀", "family": "selector and phase-change alloys", "design": {"base": "Ge", "second": "Se", "second_percent": 50, "third": null, "third_percent": 0, "fourth": null, "fourth_percent": 0}, "nominal_atomic_percent": {"Ge": 50.0, "Se": 50.0}, "method": "One cell of this glass, which learned potentials quenched from the melt and DFT then relaxed. One cell's values scatter about the glass's. The melts were cooled under a load, which was chosen to bring six trial glasses near their measured densities. So fast a quench leaves more disorder than a real glass has, and the composition may really crystallise or unmix. VASP then calculated the cells in r²SCAN+rVV10 at one k-point, without spin. A cell counts as relaxed if no force is over 0.15 eV/Å. A learned potential proposes how the ions follow a strain or a field, and directions in which it slides are pinned. That can leave one cell's modulus a fifth too high. The moduli are Voigt's averages, an upper bound. Neighbours are counted within 0.4 Å of the sum of their covalent radii but not across four-membered rings, and their means are over the atoms. The mean bond length averages each kind of bond's median. The formation energy is from the elements' crystals and molecules, whose runs had their own cutoff and k-meshes, with no correction. The electrons' responses are plain r²SCAN's. The spectrum is of independent electrons on a finer mesh, with the empty bands raised by HSE06's shift. Tauc's line is fitted where α is 100,000 to 400,000 per cm. The index is at 1550 nm, from that spectrum alone. The index leaves out the defects' absorption, below the Tauc gap or under 0.25 eV in r²SCAN. A nearly gapless cell's index can be a fifth from the others'.", "check_against_measurements": {"summary": "Against measurements on chalcogenide films and glasses, this method's mean error, and its root-mean-square error in a change, were: density 3% low and 4% (32 cases, and 1 with no value); Young's modulus 14% low and 20% (32 cases); index 7% high and 11% (18 cases); dielectric constant κ 4% high and 24% (8 cases, and 2 with no value); Tauc gap 22% low and 29% (27 cases). Over amorphous materials of all sorts, they were 1% high and 2% for 50 bond lengths, and 1% high and 13% for 53 coordination numbers. Between like materials the Tauc gap did no better than predicting no change. There were too few cases to judge dielectric constant κ. No formation energy or thermal conductivity was compared.", "properties": {"density": {"bar": "met", "least_change_taken_as_resolved": "10%"}, "Young's modulus": {"bar": "missed, with an error in a change of 20%, against a bar of 13% and 44% for predicting no change", "least_change_taken_as_resolved": "22%"}, "refractive index": {"bar": "missed, with an error in a change of 11%, against a bar of 3.5% and 22% for predicting no change", "least_change_taken_as_resolved": "13%"}, "mean bond length": {"bar": "missed, with an error in a change of 2.7% among films, against a bar of 2% and 22% for predicting no change", "least_change_taken_as_resolved": "4%"}, "mean coordination number": {"bar": "missed, with an error in a change of 13% (15% among films), against a bar of 10% and 69% for predicting no change", "least_change_taken_as_resolved": "17%"}}, "failed": {"Tauc gap, between like materials": "an error in a change of 29%, against a bar of 9% and 24% for predicting no change"}}, "atoms_in_the_cell": {"Ge": 50, "Se": 50}, "density_g_per_cm3": 4.76, "youngs_modulus_gpa": 28.1, "mean_coordination": 3.0, "mean_bond_length_angstrom": 2.485, "formation_energy_ev_per_atom": -0.116, "static_dielectric_constant": 18.438, "refractive_index": 3.566, "tauc_gap_ev": 0.777, "bulk_modulus_gpa": 22.277, "shear_modulus_gpa": 10.893, "electronic_dielectric_constant": 10.686, "hse06_gap_between_levels_at_gamma_ev": 0.81, "failures": [], "structure_from_the_learned_potential": {"cubic_cell_side_angstrom": 13.802, "positions_angstrom": {"Ge": [[2.228, 11.979, 9.669], [9.101, 6.322, 11.459], [11.84, 6.81, 4.593], [7.668, 9.456, 6.7], [4.556, 11.905, 0.123], [7.05, 9.769, 13.255], [4.778, 9.186, 3.05], [3.31, 4.326, 6.287], [0.449, 3.19, 0.348], [8.819, 11.223, 12.202], [5.459, 1.728, 4.868], [8.371, 0.729, 2.624], [9.771, 12.911, 0.076], [11.969, 6.378, 0.446], [2.208, 2.425, 4.121], [5.77, 3.797, 6.739], [7.213, 4.781, 4.916], [0.05, 3.651, 7.484], [13.589, 11.267, 12.095], [6.081, 2.665, 10.353], [3.42, 4.824, 13.136], [7.385, 4.857, 2.349], [6.155, 13.411, 12.607], [10.282, 3.385, 5.948], [4.481, 0.849, 1.678], [3.387, 1.038, 8.334], [0.458, 7.43, 0.838], [3.05, 12.249, 4.107], [3.935, 10.438, 6.94], [12.131, 13.758, 13.448], [0.115, 0.658, 10.676], [13.152, 6.171, 7.052], [11.861, 12.66, 3.403], [9.031, 4.434, 9.718], [7.08, 7.483, 0.365], [10.45, 2.829, 8.355], [8.651, 13.684, 6.743], [0.679, 7.128, 12.175], [6.945, 5.154, 8.476], [10.505, 6.122, 2.461], [1.114, 9.561, 4.205], [6.563, 7.358, 7.426], [3.278, 8.626, 13.448], [11.893, 8.761, 9.437], [0.058, 9.117, 10.889], [3.019, 6.75, 7.025], [13.588, 4.948, 11.193], [12.179, 2.947, 4.417], [10.654, 10.687, 6.568], [9.712, 9.719, 10.328]], "Se": [[11.508, 6.451, 8.91], [8.595, 1.885, 5.301], [9.708, 0.67, 8.821], [7.518, 5.459, 13.045], [13.224, 4.891, 3.536], [2.523, 10.262, 2.324], [5.219, 4.857, 10.149], [9.489, 12.194, 2.393], [12.657, 9.955, 7.5], [6.123, 1.749, 8.105], [10.788, 7.69, 12.569], [4.951, 10.042, 12.101], [13.651, 1.814, 5.939], [1.707, 5.265, 1.152], [0.913, 11.629, 5.289], [6.083, 10.883, 5.752], [8.234, 2.812, 11.283], [9.649, 3.916, 2.315], [4.532, 8.229, 8.362], [1.179, 6.811, 8.525], [3.031, 6.87, 11.651], [5.93, 6.847, 5.188], [3.3, 0.802, 5.781], [9.455, 9.25, 5.117], [8.923, 10.954, 8.321], [1.676, 9.744, 9.244], [2.203, 0.227, 2.537], [2.301, 3.511, 8.388], [1.899, 12.476, 11.99], [2.614, 7.817, 4.87], [4.705, 1.352, 11.738], [0.86, 13.54, 8.481], [12.872, 11.498, 0.507], [4.412, 12.131, 8.824], [11.834, 1.294, 2.732], [4.54, 3.054, 2.968], [6.08, 13.589, 3.416], [12.103, 4.212, 13.097], [12.781, 8.85, 3.454], [7.424, 12.52, 10.777], [6.373, 10.848, 1.537], [8.274, 7.374, 2.446], [12.008, 12.753, 10.992], [4.8, 7.266, 1.211], [9.258, 5.514, 6.017], [7.905, 8.142, 10.404], [12.617, 2.793, 9.441], [7.951, 0.777, 0.012], [1.668, 3.391, 11.91], [11.025, 12.907, 5.837]]}}, "structure_relaxed_by_dft": {"cubic_cell_side_angstrom": 13.829, "positions_angstrom": {"Ge": [[2.24, 12.052, 9.775], [9.112, 6.338, 11.505], [11.702, 6.794, 4.569], [7.703, 9.501, 6.834], [4.503, 11.896, 0.039], [7.074, 9.818, 13.317], [4.691, 9.285, 3.033], [3.358, 4.334, 6.198], [0.502, 3.149, 0.17], [8.863, 11.25, 12.261], [5.442, 1.782, 4.844], [8.473, 0.694, 2.708], [9.764, 12.928, 0.125], [12.05, 6.314, 0.42], [2.157, 2.457, 4.25], [5.828, 3.787, 6.67], [7.22, 4.871, 4.835], [0.033, 3.683, 7.448], [13.609, 11.376, 12.158], [6.093, 2.633, 10.348], [3.487, 4.838, 13.164], [7.358, 4.874, 2.285], [6.168, 13.416, 12.644], [10.287, 3.345, 5.923], [4.542, 0.774, 1.746], [3.415, 1.061, 8.326], [0.499, 7.386, 0.93], [3.063, 12.226, 4.087], [3.895, 10.441, 6.997], [12.141, 13.785, 13.606], [0.091, 0.74, 10.648], [13.182, 6.269, 6.978], [11.88, 12.553, 3.46], [9.061, 4.464, 9.755], [7.065, 7.536, 0.364], [10.445, 2.82, 8.342], [8.651, 13.648, 6.729], [0.702, 7.076, 12.278], [6.977, 5.137, 8.484], [10.517, 6.049, 2.373], [1.018, 9.619, 4.184], [6.596, 7.363, 7.471], [3.301, 8.709, 13.41], [11.975, 8.806, 9.547], [0.075, 9.158, 11.07], [2.98, 6.764, 6.899], [13.729, 5.006, 11.006], [12.165, 2.911, 4.367], [10.746, 10.697, 6.697], [9.797, 9.733, 10.427]], "Se": [[11.504, 6.568, 8.877], [8.591, 1.837, 5.306], [9.644, 0.673, 8.797], [7.363, 5.541, 12.956], [13.168, 4.877, 3.499], [2.402, 10.3, 2.279], [5.174, 4.794, 10.104], [9.479, 12.121, 2.435], [12.769, 10.043, 7.649], [6.106, 1.708, 8.094], [10.723, 7.723, 12.671], [5.041, 10.068, 12.058], [13.754, 1.828, 5.843], [1.717, 5.185, 1.166], [0.955, 11.656, 5.355], [6.074, 10.872, 5.865], [8.254, 2.803, 11.292], [9.602, 3.838, 2.252], [4.502, 8.176, 8.32], [1.191, 6.895, 8.454], [3.082, 6.895, 11.711], [5.998, 6.938, 5.185], [3.319, 0.731, 5.793], [9.511, 9.282, 5.249], [9.006, 11.014, 8.412], [1.851, 9.762, 9.591], [2.207, 0.232, 2.566], [2.313, 3.527, 8.303], [1.885, 12.668, 12.081], [2.486, 7.774, 4.734], [4.714, 1.314, 11.748], [0.82, 13.504, 8.52], [12.816, 11.43, 0.53], [4.416, 12.155, 8.857], [11.827, 1.196, 2.756], [4.624, 3.046, 2.868], [6.166, 13.603, 3.566], [12.212, 4.23, 12.982], [12.649, 8.984, 3.587], [7.502, 12.592, 10.83], [6.318, 10.913, 1.543], [8.333, 7.396, 2.393], [11.992, 12.869, 11.102], [4.778, 7.369, 1.22], [9.298, 5.514, 5.967], [7.96, 8.189, 10.444], [12.613, 2.692, 9.36], [7.924, 0.758, 0.089], [1.837, 3.449, 11.818], [11.107, 12.904, 5.887]]}}, "run_times": ["melt and quench on a learned NEP in LAMMPS, and an anneal on PET-MAD-S 1.6, 6 runs (100 atoms): 1,397 to 1,467 s each on 4 vCPUs (AMD EPYC).", "r²SCAN+rVV10 relaxation in VASP, 6 runs (100 atoms): 383 to 1,181 s each on 16 vCPUs (AMD EPYC, Intel Xeon).", "r²SCAN response to a field in VASP, 4 runs (100 atoms): 1,326 to 2,323 s each on 16 vCPUs (AMD EPYC, Intel Xeon).", "r²SCAN+rVV10 force constants in VASP, 4 runs (100 atoms): 348 to 622 s each on 16 vCPUs (AMD EPYC, Intel Xeon).", "r²SCAN+rVV10 elastic constants in VASP, 6 runs (100 atoms): 581 to 1,309 s each on 16 vCPUs (Intel Xeon).", "HSE06 levels in VASP, 4 runs (100 atoms): 147 to 205 s each on 16 vCPUs (AMD EPYC, Intel Xeon).", "r²SCAN optical spectrum in VASP, 4 runs (100 atoms): 354 to 462 s each on 16 vCPUs (AMD EPYC, Intel Xeon)."]}